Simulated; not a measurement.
{"formula": "Cs2Cu2NbTe4", "space_group": "C222", "property": "Bader charges", "method": {"name": "r²SCAN+rVV10, with Bader's analysis of the density", "program": "our DFT code", "known_error": "In our tests on over 100 crystals, our DFT code's and VASP's mean charges of an element differed by 0.01 e in the median, and by about 0.3 e at most, in perchlorates, where our DFT code's match a calculation with all the electrons."}, "notes": ["A Bader charge is not an oxidation state: in a salt it's usually smaller, and in an alloy it also counts how the atoms share the space.", "Our own script averages the atoms' charges, and gives any maximum of the density on a bond between two like atoms of a non-metal or metalloid to those atoms.", "Electrons between the atoms, as in an electride, count as an atom's unless the density has a maximum there.", "The values leave out spin–orbit coupling.", "The remaining notes are on the crystal's structure and ground state.", "r²SCAN+rVV10 can give a metal moments that are too large, or that the real one lacks, and can choose the wrong order."], "values": {"mean_charges_e": {"Cs": 0.75, "Cu": 0.17, "Nb": 1.21, "Te": -0.76}, "mean_basin_volumes_Å3": {"Cs": 36.9, "Cu": 16.6, "Nb": 18.0, "Te": 41.0}}, "structure": {"cell": {"a": 6.141, "b": 15.356, "c": 6.133}, "sites": [["Cs", "4k", 0.25, 0.25, 0.247], ["Cu", "2a", 0, 0, 0], ["Cu", "2c", 0.5, 0, 0.5], ["Nb", "2b", 0, 0.5, 0], ["Te", "8l", 0.2435, 0.0964, 0.7431]], "relaxed_in": "r²SCAN+rVV10", "starting_structure": "a calculated one, made by putting other elements into a structure from the Materials Project or the Crystallography Open Database and relaxing it with the learned potential PET-OMat"}, "ground_state": {"method": "r²SCAN+rVV10", "program": "our DFT code", "energy_above_hull_meV_per_atom": 63, "magnetic_order": "antiferromagnetic"}, "run_times": {"this_property": ["Our DFT code, r²SCAN+rVV10 single point with Bader charges (18 atoms, 192 k-points, spin-polarised): 2.7 min on 16 vCPUs (Intel Xeon)."]}}